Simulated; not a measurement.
{"formula": "NaBr", "space_group": "Fm-3m", "property": "the elastic constants, and the bulk, shear and Young's moduli", "method": {"name": "small strains, starting from the crystal as relaxed in SCAN", "program": "VASP 6.6.1", "run_in": "SCAN", "as_run": ["VASP left the PAW compensation charge out of the functional (LNOAUGXC), except in each run's rough start in PBEsol.", "The strained cells have a finer grid for the orbitals than the relaxation had (PREC = Accurate).", "VASP strained the relaxed crystal, in SCAN."], "in_general": "The cell is strained slightly along each independent direction, its atoms are relaxed, and the elastic constants are read from the stresses, in the ground state's own method and magnetic order. The moduli are Hill's means for a dense polycrystal at 0 K. They say how a perfect crystal gives at first, and nothing of when it yields or breaks. Our DFT code, VASP or ABINIT gives the forces and stresses, and our own scripts fit the constants to them. Outside our DFT code they also relax the atoms, and they correct VASP's stress for its cutoff."}, "notes": ["VASP strained the relaxed crystal, in SCAN."], "structure": {"cell": {"a": 5.91}, "sites": [["Na", "4a", 0, 0, 0], ["Br", "4b", 0.5, 0.5, 0.5]], "relaxed_in": "SCAN", "starting_structure": "a measured one from the Crystallography Open Database"}, "values": {"bulk_modulus_in_GPa": 23, "shear_modulus_in_GPa": 14, "Young's_modulus_in_GPa": 35}, "notes_on_the_results": {"notes": ["Elastic constants in GPa (atoms relaxed under strains of about 1%): C₁₁ = 49.6, C₁₂ = 10.2, C₄₄ = 10.9.", "A polycrystal, by Hill's mean: bulk modulus 23.3 GPa, shear modulus 13.9 GPa, Young's modulus 34.7 GPa, Poisson's ratio 0.25.", "VASP left the PAW compensation charge out of the functional (LNOAUGXC), except in each run's rough start in PBEsol. The crystal was first relaxed again with that setting, which made its volume 0.8% larger. This calculation doesn't test the error that LNOAUGXC itself brings.", "The strained cells have a finer grid for the orbitals than the relaxation had (PREC = Accurate).", "Each strained cell's stress is from a further run on its relaxed atoms, which was restarted until that stress changed by under 0.004 GPa."]}, "run_times": {"this_calculation": ["VASP, SCAN single point for the elastic constants, 4 runs (2 atoms): from 39 s (5×5×5 k-mesh, light settings) to 3.2 min (7×7×7 k-mesh, restarted until its stress was steady) on 4 vCPUs (AMD EPYC), summing to 6.8 min.", "The learned potential PET-OMat, finite-difference Hessian to precondition DFT's relaxation for the elastic constants, 3 runs (2 atoms): 1 to 12 s each on 4 vCPUs, summing to 15 s.", "VASP, SCAN relaxation for the elastic constants (2 atoms, 5×5×5 k-mesh, 3 steps): 3.0 min on 4 vCPUs (AMD EPYC).", "VASP, SCAN relaxation in a fixed cell for the elastic constants, 2 runs (2 atoms, 7×7×7 k-mesh, 1 step): 86 s to 2.5 min each on 4 vCPUs (Intel Xeon).", "Together these used 56 vCPU-minutes."]}}